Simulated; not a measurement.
{"formula": "Tl2VBr4F2", "space_group": "I4/mmm", "property": "altermagnetism and spin splitting", "method": {"name": "r²SCAN+U+rVV10 (U = 1 eV on V)", "program": "dft", "known_error": "Its classing of a given order agreed with a second analysis for all 137 antiferromagnets in our tests, so it is as sure as the calculated order and structure."}, "notes": ["In the calculated order, spins are opposed in all of the V–V pairs at 6.76 Å and in none at 7.40 Å. The real crystal's pattern can be another.", "The values leave out spin–orbit coupling.", "The remaining notes are on the crystal's structure and ground state.", "In our tests on five chlorides and bromides, the gap in r²SCAN with a U was up to 1.5 eV too narrow. We have tested no fluoride, whose gap may be several eV too narrow.", "r²SCAN+U+rVV10 can choose the wrong magnetic order, or give one to a crystal that really has none.", "A U can give moments to a compound with one d electron that really has none, as it does the metal SrVO₃, and VO₂, whose ions really pair."], "structure": {"cell": {"a": 7.404, "c": 8.545}, "sites": [["Tl", "4d", 0, 0.5, 0.25], ["V", "2a", 0, 0, 0], ["Br", "8h", 0.2416, 0.2416, 0], ["F", "4e", 0, 0, 0.206]], "relaxed_in": "r²SCAN+U+rVV10 (U = 1 eV on V)", "starting_structure": "a calculated one, made by putting other elements into a structure from the Materials Project or the Crystallography Open Database and relaxing it with the learned potential PET-OMat"}, "values": {"is_altermagnet": false, "largest_spin_moment_within_a_sphere_μB": 0.74}, "ground_state": {"method": "r²SCAN+U+rVV10", "program": "dft", "energy_above_hull_meV_per_atom": 51, "magnetic_order": "antiferromagnetic"}, "notes_on_the_results": {"notes": ["It isn't an altermagnet, since a translation takes one spin's atoms to the other's, which makes the two spins' bands the same at every k-point. None of the orders that were searched is one.", "The remaining notes are on the crystal's structure and ground state.", "The crystal's relaxation began in space group Fmmm with 9 atoms in the primitive cell, and ended within 0.03 Å of the higher symmetry of space group I4/mmm."]}}